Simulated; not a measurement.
{"title": "Selective deposition: a molecule's loss from a full layer of tBuCOOH [pivalic acid] on amorphous Si₃N₄ with 4.3 NH₂ and 4.3 NH per nm², by H₂ [hydrogen]", "notation": "A star marks what is bound to the surface. Where an atom or a bond is called the face's, it may be the layer's.", "scope": "Only a few sorts of loss were searched, and “the by-product” is whatever leaves the layer. No other isomer of what leaves was searched.", "series": [{"series": "Selective deposition: a molecule's loss from a layer of tBuCOOH [pivalic acid] on each surface, by H₂ [hydrogen]", "what_changes": "the surface"}, {"series": "Selective deposition: a molecule's loss from a layer of each inhibitor on amorphous Si₃N₄ with 4.3 NH₂ and 4.3 NH per nm², by H₂ [hydrogen]", "what_changes": "the inhibitor"}, {"series": "Selective deposition: a molecule's loss from a layer of tBuCOOH [pivalic acid] on amorphous Si₃N₄ with 4.3 NH₂ and 4.3 NH per nm², by each co-reactant", "what_changes": "the co-reactant"}], "method": {"slab": "The slab was cut from a glass that learned NEP potentials quenched from the melt, and that r²SCAN+rVV10 relaxed to zero stress. Its lower part is held, and the cut bonds there are capped with H. The learned PET-MAD-S 1.6 annealed both the glass and the slab's top, and r²SCAN+rVV10 then chose among several forms. It carries a layer of C₅H₉O₂ from tBuCOOH, held by O–Si bonds, in place of some of the face's NH₂ (tBuCOOH + NH₂* → C₅H₉O₂* + NH₃), with 4 in the cell, or 3.4 per nm². Learned potentials proposed that packing, and it's full by our own criterion. For each sort of loss up to three molecules were tried, from the half that the potential finds better held (or the nearest pairs, for a disulfide), and the easiest is given. A weaker one may go sooner, and the last ones later. For this record DFT relaxed all but the 39 held atoms of the slab's 157 (Si₃₁C₂₀H₅₆N₄₂O₈), in a periodic cell of 10.73 by 10.87 Å at 87° (1.16 nm²) that is 30 Å high.", "dft": "Plane-wave PAW DFT, with a cutoff of 540 eV (around which the plane waves fade out), the Γ point alone, Gaussian smearing of 0.01 eV and a dipole correction. Each gas is one molecule in a box, at the same cutoff. Structures were converged on r²SCAN+rVV10's own forces, to 0.03 eV/Å unless a doubt says otherwise, by our optimiser, in which a learned potential only chooses the next point. Each energy is then a single point with a search for lower electronic states, magnetic ones included. The values in HSE06-D3(BJ), optB88-vdW, rev-vdW-DF2 and ωB97M-V are such single points on r²SCAN+rVV10's structures, and not those methods' own minima or saddles.", "search_for_poses": "The bound state is the lowest unreacted one that the searches for reactions met, so only places near the reacting sites were tried.", "search_for_reactions": "The sorts of reaction were chosen by rule, from the molecule's groups and the face's sites. Each was searched with the potential PET-MAD (PET-MAD-S 1.6, learned from r²SCAN without spin), with D3(BJ) added, from many docked starts at a few sites of each kind, by climbing from half-made bonds and by driving them. DFT followed the likeliest paths of the likeliest sorts, going by their tops and by how firmly their products are held. A product is its own path's, and a lower one may lie at another site. A saddle has a negative curvature in DFT, and was followed down on both sides. No barrier was searched for between the gas, the bound state and a path's own start. A lower path, or another reaction altogether, may exist.", "warnings": "The optimiser's points go through the program's interface for dynamics, which can warn of a trajectory's energy whenever the search jumps to an unrelated structure. A real change of electronic state at a given structure shows against its single point, and is then listed as a doubt.", "states": "All of these are r²SCAN+rVV10's, unless a key names another method. An atom's number is its place in the cell, and a bonded neighbour is any atom within about 1.3 times the sum of the covalent radii, which at a saddle can be a mere contact. Energies count from the surface before the step, with any arriving gas far away. An imaginary wavenumber is from DFT's curvature along a direction that the optimiser's model gave, so its size is a lower limit. A slab's gap and edges are those of the whole thin slab at its k-points, surface states and underside included, so they aren't the material's own. Where a molecule has no bound empty level, its LUMO is a state of its box. The dipole is the whole cell's, and is positive where its positive end is on top. Lists of vibrations hold the other atoms still, and so can give a smaller imaginary one. Positions are those of the molecule and the atoms that hold it, with the vacuum along +z."}, "known_errors": ["This method's transition states missed our check against measurements: r²SCAN+rVV10 put 18 of 19, mostly of small molecules on silicon and metals, lower against the gas than experiments do, and was off by 0.38 eV on average (76% of their mean size, or 3.7 decades in a rate at 250 °C), and rev-vdW-DF2 by 0.30 eV (59%). A second check judged r²SCAN+rVV10's mean errors by pass marks that we fixed beforehand. Its measurements are mostly of small molecules, and its desorptions mostly of weakly bound ones, near 200 K. The 55 free-energy barriers to desorption from metals were 22% off, mostly too high, which passes, but is no better than guessing one value for all (rev-vdW-DF2 was 30% off, mostly too low, and misses). Without Au and Ag r²SCAN+rVV10's error is 32%, which would miss. The 31 on bare oxides and graphite were 18% off, which passes (rev-vdW-DF2 was 29% off, and misses). The 20 prefactors of desorption were 1.5 decades off, mostly too high, which only just passes, but is no better than guessing one value for all. The 16 free-energy barriers to a first reaction on metals were 26% off, mostly too low, which misses (rev-vdW-DF2 was 26% off, mostly too low, and misses). The 14 free-energy barriers to a layer's decomposition on metals were 51% off, mostly too high, which misses, and is no better than guessing one value for all (rev-vdW-DF2 was 50% off, and misses). The worst was four times too high, in a perfect layer that left its fragments no free site, and 3 more layers gave no value. The 10 chances that a precursor reacts at a collision were 4.2 decades off, too high in 8, which misses, and is no better than guessing one value for all (rev-vdW-DF2 was 4.0 decades off, too high in 8, and misses). About half of those references are our estimates from the dose that saturates a face, whereas the calculation is for its best site. The 12 chances that H₂ or CH₄ reacts at a collision with a metal were 1.6 decades off, too high in 12, which passes (rev-vdW-DF2 was 1.0 decades off, too high in 10, and passes). The 43 full layers' densities were 27% off, which misses. On metals the outcome was right for 42 of 43 molecules that react on heating, and 18 of 27 that leave whole, which misses. Another 5 of its slowest cases hadn't ended. No rate was checked for a precursor of Mo, Ru or Hf, on a native oxide, or for any precursor on a layer.", "Outside the rates, energies are electronic ones, extrapolated to no smearing, with no zero-point, thermal or entropy terms and no spin–orbit coupling. They hold for this slab and coverage, and the slab's size wasn't varied for this case.", "The layer is one small, perfect patch, and its neighbours' rearranging adds noise to every energy. A molecule beside a gap, a step or an earlier loss may go much sooner. One that has made further bonds to the face or to its neighbours, which this layer leaves out, may go much later.", "These are calculated steps on ideal slabs, and no forecast of whether or where a film grows, even where the methods agree. A rule that we built on such steps called 22 of 50 published cases of selective deposition rightly (44%), where always saying “no selectivity” gets 25.", "The Si₃N₄ slab isn't in its lowest form. The values here count from the slab as it was prepared, unless they say otherwise."], "doubts": ["This is one patch of 1.2 nm² of one glass, whose sites differ from each other and from other patches'. Its top has tetrahedra that share an edge, which may be unusually reactive.", "Some of these results are doubtful; see the notes after them."], "reactions": [{"sort": "the group's replacement by the co-reactant", "equation": "C₅H₉O₂* + H₂ → tBuCOOH + H*", "reacting_bonds": {"where_the_path's_search_began": "at a Si atom bonded to three N and one O, for the first molecule that was tried", "bonds_to_form": ["H159–O132", "H158–Si71"], "bonds_to_break": ["H158–H159", "O131–Si71"]}, "outcome": "One saddle was found on the path.", "values": [{"quantity": "energy of the highest saddle, from the reactants apart", "eV": {"r²SCAN+rVV10": 1.81, "HSE06-D3(BJ)": 1.83, "optB88-vdW": 1.84, "rev-vdW-DF2": 1.78, "ωB97M-V": 1.99}, "agreement": "The slab's 5 methods with dispersion agree on the sign, and span 0.21 eV, or 12% of r²SCAN+rVV10's value."}, {"quantity": "largest rise to a saddle on the path itself", "definition": "The energy of the saddle less that of the adsorbed complex. The path itself starts 0.26 eV above the latter, and no barrier between those two was calculated.", "eV": {"r²SCAN+rVV10": 1.77, "HSE06-D3(BJ)": 1.81, "optB88-vdW": 1.81, "rev-vdW-DF2": 1.71, "ωB97M-V": 1.99}, "agreement": "The slab's 5 methods with dispersion span 0.28 eV, or 16% of r²SCAN+rVV10's value."}, {"quantity": "reaction energy with all the products on the surface, from the reactants apart", "eV": {"r²SCAN+rVV10": 0.2, "HSE06-D3(BJ)": 0.07, "optB88-vdW": 0.16, "rev-vdW-DF2": 0.11, "ωB97M-V": 0.24}, "agreement": "The slab's 5 methods with dispersion agree on the sign, and span 0.17 eV, or 85% of r²SCAN+rVV10's value."}, {"quantity": "reaction energy with the by-product in the gas, from the reactants apart", "eV": {"r²SCAN+rVV10": 1.18, "HSE06-D3(BJ)": 1.04, "optB88-vdW": 1.32, "rev-vdW-DF2": 1.03, "ωB97M-V": 1.27}, "agreement": "The slab's 5 methods with dispersion agree on the sign, and span 0.29 eV, or 25% of r²SCAN+rVV10's value."}, {"quantity": "desorption energy of the by-product, which includes the surface's relaxation afterwards, with no barrier searched for", "eV": {"r²SCAN+rVV10": 0.98, "HSE06-D3(BJ)": 0.97, "optB88-vdW": 1.17, "rev-vdW-DF2": 0.92, "ωB97M-V": 1.03}, "agreement": "The slab's 5 methods with dispersion agree on the sign, and span 0.25 eV, or 26% of r²SCAN+rVV10's value."}], "states": [{"state": "the path's start", "is": "a minimum", "energy_eV": 0.31, "lengths_Å": {"H159–O132": 2.2, "H158–Si71": 2.9, "H158–H159": 0.74, "O131–Si71": 1.66}}, {"state": "the saddle", "is": "a saddle", "energy_eV": 1.81, "lengths_Å": {"H159–O132": 1.19, "H158–Si71": 1.67, "H158–H159": 1.02, "O131–Si71": 1.83}, "angles_deg": {"H158–H159–O132": 157, "H159–H158–Si71": 108, "O131–Si71–H158": 81}, "imaginary_wavenumber_per_cm": 772, "bonded_neighbours_Å": {"Si71": "H158 1.67, N70 1.78, N66 1.80, N58 1.88, O131 1.83", "O131": "C130 1.28, Si71 1.83", "O132": "H159 1.19, C130 1.27", "H158": "Si71 1.67", "H159": "O132 1.19"}, "bader_charges_e": {"Si71": 3.13, "O131": -1.36, "O132": -1.18, "H158": -0.56, "H159": 0.47}, "gap_eV": {"r²SCAN+rVV10": 3.44, "HSE06-D3(BJ)": 4.54}, "dipole_e_Å": 0.39}, {"state": "the path's end", "is": "a minimum", "energy_eV": 0.2, "lengths_Å": {"H159–O132": 1.0, "H158–Si71": 1.48, "H158–H159": 3.07, "O131–Si71": 4.07}, "bonded_neighbours_Å": {"Si71": "H158 1.48, N66 1.75, N70 1.78, N58 1.80", "O131": "C130 1.21", "O132": "H159 1.00, C130 1.33", "H158": "Si71 1.48", "H159": "O132 1.00"}, "bader_charges_e": {"Si71": 3.08, "O131": -1.25, "O132": -1.22, "H158": -0.7, "H159": 0.63}, "gap_eV": {"r²SCAN+rVV10": 4.05, "HSE06-D3(BJ)": 5.01}, "dipole_e_Å": 0.14}, {"state": "the surface after the step", "is": "a minimum", "lengths_Å": {"H158–Si71": 1.48}, "bonded_neighbours_Å": {"Si71": "H158 1.48, N66 1.76, N70 1.78, N58 1.80", "H158": "Si71 1.48"}, "bader_charges_e": {"Si71": 3.08, "H158": -0.71}, "gap_eV": {"r²SCAN+rVV10": 3.92, "HSE06-D3(BJ)": 4.92}, "band_edges_from_the_vacuum_eV": {"r²SCAN+rVV10": {"highest_filled": -4.95, "lowest_empty": -1.04}, "HSE06-D3(BJ)": {"highest_filled": -5.57, "lowest_empty": -0.66}}, "dipole_e_Å": 0.22}, {"state": "the leaving gas", "is": "a molecule of C₅H₁₀O₂", "lengths_Å": {"H159–O132": 0.97}, "bonded_neighbours_Å": {"O131": "C130 1.20", "O132": "H159 0.97, C130 1.36", "H159": "O132 0.97"}, "bader_charges_e": {"O131": -1.23, "O132": -1.15, "H159": 0.59}, "homo_lumo_gap_eV": {"r²SCAN+rVV10": 5.91, "HSE06-D3(BJ)": 7.01}}], "vibrations_at_its_top": {"method": "r²SCAN+rVV10, harmonic, with imaginary wavenumbers written as negative", "moving_atoms": "C5H11NO2Si", "zero_point_energy_less_the_reactants_eV": 0.16, "wavenumbers_per_cm": [3159, 3142, 3133, 3116, 3101, 3098, 3055, 3026, 3023, 1845, 1766, 1568, 1519, 1491, 1485, 1479, 1469, 1461, 1458, 1412, 1391, 1376, 1371, 1257, 1239, 1224, 1173, 1054, 1044, 974, 959, 948, 914, 861, 837, 808, 790, 733, 671, 575, 552, 509, 476, 398, 384, 382, 357, 321, 301, 284, 277, 227, 187, 168, 149, 112, 92, 79, 59, -773]}, "positions_Å": {"the saddle": "N58 -0.23 1.40 12.27; N66 2.17 2.68 12.50; N70 2.37 -0.06 13.34; Si71 1.30 1.36 13.36; C126 -1.94 0.37 16.27; C127 -0.57 0.24 16.91; C128 -0.31 -1.22 17.32; C129 -0.46 1.15 18.14; C130 0.49 0.62 15.91; O131 0.15 0.88 14.70; O132 1.70 0.70 16.28; H133 -2.05 -0.33 15.44; H134 -2.09 1.38 15.88; H135 -2.71 0.16 17.01; H136 -0.39 -1.87 16.46; H137 0.68 -1.32 17.77; H138 -1.06 -1.52 18.05; H139 -0.71 2.18 17.89; H140 -1.16 0.80 18.90; H141 0.55 1.13 18.55; H158 2.09 2.06 14.66; H159 2.12 1.38 15.41", "the surface after the step": "N58 -0.23 1.37 12.24; N66 2.24 2.72 12.59; N70 2.36 -0.01 13.31; Si71 1.27 1.40 13.23; H158 0.84 1.73 14.60"}}], "rates": {"about": "Rates are by transition-state theory, from each named method's energies on r²SCAN+rVV10's structures, with a value for each temperature. The spread is the range of the methods' logarithms. rev-vdW-DF2 and optB88-vdW are close kin, so their agreement shows little. Gases are ideal, with their translation, rigid rotation, symmetry number and spin. Calculated vibrations are r²SCAN+rVV10's harmonic ones, of the whole molecule and of the surface's light atoms that it engages. A small imaginary one counts as real, and any under 50 cm⁻¹ is raised to that. Every site is taken to cover 0.2 nm², to match the calculated one, to ignore its neighbours and to trap each molecule that strikes it while it's empty. Desorption follows from that by detailed balance. “At once” marks a constant over kT/h, about 10¹³ s⁻¹, where this theory fails and no spread is given. A reaction's rate is how fast an unreacted site is converted for good, if that were its only reaction. A layer's group that leaves as a molecule counts as lost only once it's in the gas. The rate includes the wait for a molecule, so it can't exceed the collisions, and methods that all reach that limit may still differ on the barrier. Tunnelling, other conformers and a weakly bound molecule's free gliding are left out, so the spread isn't the whole error. These are single steps on an ideal face, and not rates of growth.", "celsius": [150, 250, 350, 450], "gas_pressure_Pa": 10, "log10_collisions_with_a_site_per_second": [5.3, 5.2, 5.2, 5.1], "reactions": [{"equation": "C₅H₉O₂* + H₂ → tBuCOOH + H*", "vibrations": "calculated", "log10_reverse_rate_constant_per_second": {"r²SCAN+rVV10": [-6.8, -3.3, -1.0, 0.7], "rev-vdW-DF2": [-7.6, -4.0, -1.5, 0.3], "optB88-vdW": [-7.7, -4.1, -1.6, 0.2], "HSE06-D3(BJ)": [-8.6, -4.8, -2.2, -0.3], "ωB97M-V": [-8.5, -4.7, -2.1, -0.3], "spread": [1.8, 1.5, 1.2, 1.0]}, "desorption_of_its_by_product": {"log10_prefactor_per_second_at_250_C": 17.2, "arrhenius_activation_energy_eV_at_250_C": {"r²SCAN+rVV10": 0.89, "rev-vdW-DF2": 0.83, "optB88-vdW": 1.08, "HSE06-D3(BJ)": 0.88, "ωB97M-V": 0.94}, "log10_rate_constant_per_second": {"r²SCAN+rVV10": [6.6, 8.7, 10.0, 11.0], "rev-vdW-DF2": [7.3, 9.2, 10.5, 11.4], "optB88-vdW": [4.4, 6.8, 8.5, 9.7], "HSE06-D3(BJ)": [6.7, 8.7, 10.1, 11.0], "ωB97M-V": [6.0, 8.2, 9.6, 10.6], "spread": [2.9, 2.4, 2.0, 1.7]}}, "log10_chance_that_a_colliding_molecule_reacts_before_it_leaves": {"r²SCAN+rVV10": [-25.8, -21.5, -18.5, -16.4], "rev-vdW-DF2": [-25.5, -21.2, -18.3, -16.2], "optB88-vdW": [-26.1, -21.7, -18.7, -16.6], "HSE06-D3(BJ)": [-26.1, -21.7, -18.7, -16.5], "ωB97M-V": [-27.9, -23.2, -19.9, -17.6], "spread": [2.4, 2.0, 1.6, 1.4]}, "log10_rate_per_site_per_second": {"r²SCAN+rVV10": [-20.5, -16.2, -13.3, -11.2], "rev-vdW-DF2": [-20.2, -16.0, -13.1, -11.1], "optB88-vdW": [-20.9, -16.5, -13.6, -11.4], "HSE06-D3(BJ)": [-20.8, -16.5, -13.5, -11.4], "ωB97M-V": [-22.6, -18.0, -14.8, -12.5], "spread": [2.4, 2.0, 1.7, 1.4]}}]}, "notes_on_the_results": {"doubts": ["The layer is crowded, in that its weakest molecule gains 0.5 eV less than a lone one in r²SCAN+rVV10. Any one molecule's loss can relieve that, so a fast loss may only thin the layer.", "No bound state of the whole molecule was found."]}, "run_times": ["r²SCAN+rVV10 relaxation, with the learned potential PET-MAD choosing the steps, 5 runs (142 to 159 atoms): 40 to 105 s each on 16 vCPUs (AMD EPYC).", "r²SCAN+rVV10 single point, with a search for lower electronic states, 8 runs (142 to 159 atoms): 44 to 218 s each on 16 vCPUs (AMD EPYC, Intel Xeon).", "r²SCAN+rVV10 relaxation of a molecule in the DFT code, with the learned potential PET-MAD choosing the steps, 2 runs (2 to 17 atoms): 13 to 26 s each on 8 vCPUs (AMD EPYC).", "r²SCAN+rVV10 single point of a molecule in the DFT code, with a search for lower electronic states, 2 runs (2 to 17 atoms): 18 to 32 s each on 8 vCPUs (AMD EPYC).", "search for the step's paths with the learned potential PET-MAD and D3(BJ) (159 atoms): 3,766 s on 32 vCPUs (Intel Xeon).", "r²SCAN+rVV10 search for saddles and their ends in the DFT code, with the learned potential PET-MAD choosing the steps (159 atoms): 666 s on 16 vCPUs (AMD EPYC).", "anneals by molecular dynamics, and relaxations with a learned potential, and not DFT (142 atoms): 48 s on one shared H100.", "rev-vdW-DF2 single point of a molecule in the DFT code, with a search for lower electronic states, 2 runs (2 to 17 atoms): 10 to 29 s each on 8 vCPUs (AMD EPYC).", "optB88-vdW single point of a molecule in the DFT code, with a search for lower electronic states, 2 runs (2 to 17 atoms): 10 to 28 s each on 8 vCPUs (AMD EPYC).", "HSE06-D3(BJ) single point of a molecule in the DFT code, with a search for lower electronic states, 2 runs (2 to 17 atoms): 9 to 37 s each on 8 vCPUs (AMD EPYC).", "ωB97M-V single point of a molecule in the DFT code, with a search for lower electronic states, 2 runs (2 to 17 atoms): 25 to 80 s each on 8 vCPUs (AMD EPYC).", "rev-vdW-DF2 single point, with a search for lower electronic states (157 atoms): 34 s on 16 vCPUs (AMD EPYC).", "optB88-vdW single point, with a search for lower electronic states (157 atoms): 49 s on 16 vCPUs (AMD EPYC).", "HSE06-D3(BJ) single point, with a search for lower electronic states (157 atoms): 18 s on one H100.", "ωB97M-V single point, with a search for lower electronic states (157 atoms): 32 s on one H100.", "rev-vdW-DF2 single points on 4 structures in the DFT code, with a search for lower electronic states (159 atoms): 141 s on 16 vCPUs (AMD EPYC).", "optB88-vdW single points on 4 structures in the DFT code, with a search for lower electronic states (159 atoms): 214 s on 16 vCPUs (Intel Xeon).", "HSE06-D3(BJ) single points on 4 structures in the DFT code, with a search for lower electronic states (159 atoms): 60 s on one H100.", "ωB97M-V single points on 4 structures in the DFT code, with a search for lower electronic states (159 atoms): 119 s on one H100.", "r²SCAN+rVV10 force constants by finite differences in the DFT code, 11 runs (142 to 159 atoms): 101 to 1,384 s each on 16 vCPUs (AMD EPYC, Intel Xeon).", "r²SCAN+rVV10 force constants by finite differences in the DFT code, 2 runs (2 to 17 atoms): 25 to 507 s each on 8 vCPUs (AMD EPYC)."]}